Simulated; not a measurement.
{"title": "First ligand exchange, on hydroxylated monoclinic HfO₂(-111), with 2.3 terminal OH and 2.3 bridging OH per nm²: Ni(acac)₂ binds at O–H and loses acac as Hacac", "sort": "first ligand exchange", "process": "Steps of this sort occur in a precursor's half-cycle of atomic layer deposition. These molecules and this surface are one of many combinations that were calculated for comparison, and need not be a working process.", "equation": "O–H* + Ni(acac)₂ → O–Ni(acac)* + Hacac", "notation": "A star marks what is bound to the surface. acac is acetylacetonato.", "surface": "hydroxylated monoclinic HfO₂(-111), with 2.3 terminal OH and 2.3 bridging OH per nm²", "molecules": ["Ni(acac)₂, bis(acetylacetonato)nickel", "Hacac, acetylacetone (enol)"], "series": [{"series": "on several surfaces: Ni(acac)₂ binds at X–H and loses acac as Hacac", "what_changes": "the surface", "here": "hydroxylated monoclinic HfO₂(-111), with 2.3 terminal OH and 2.3 bridging OH per nm²"}, {"series": "on hydroxylated monoclinic HfO₂(-111), with 2.3 terminal OH and 2.3 bridging OH per nm²: M(acac)₂ binds at O–H and loses acac as Hacac", "what_changes": "the central atom M", "here": "Ni"}, {"series": "on hydroxylated monoclinic HfO₂(-111), with 2.3 terminal OH and 2.3 bridging OH per nm²: NiL₂ binds at O–H and loses L as HL", "what_changes": "the ligand L", "here": "acac"}], "method": {"slab": "The slab was cut from the bulk crystal, with 3 trilayers, of which the lowest is held. Water was split on it, at places that were sought with the learned potential PET-MAD and ranked in r²SCAN+rVV10. Its back has the same ending, which is held too. The cell has r²SCAN+rVV10's own lattice constants. A terminal OH can lean over to bridge two Hf at almost no change of energy, so an adsorbate can move it. On the like face of ZrO₂ every OH is bridging. For this record DFT relaxed all but the 45 held atoms of the slab's 126 (Hf₃₆H₁₂O₇₈), in a periodic cell of 11.87 by 12.09 Å at 114° (1.31 nm²) that is 30 Å high.", "dft": "Plane-wave PAW DFT in our DFT code, with a cutoff of 540 eV (around which the plane waves fade out), the Γ point alone, Gaussian smearing of 0.01 eV and a dipole correction. Each gas is one molecule in a box, at the same cutoff. Structures were converged on r²SCAN+rVV10's own forces, to 0.03 eV/Å unless a doubt says otherwise, by our optimiser, in which a learned potential only chooses the next point. Each energy is then a single point with a search for lower electronic states, magnetic ones included. The values in HSE06-D3(BJ), rev-vdW-DF2, RPBE and ωB97M-V are such single points on r²SCAN+rVV10's structures, and not those methods' own minima or saddles. RPBE has no dispersion term, so can put a state that dispersion binds, as it does a large adsorbed molecule, far too high.", "search": "Paths were searched with the potential PET-MAD (PET-MAD-S 1.6, learned from r²SCAN without spin), with D3(BJ) added. From 26 choices of reacting atoms it relaxed 214 poses with the bonds half made, tried to climb from 33 of them to saddles, and drove the bonds from 20 other starts, and found 9 paths, repeats included. The choices were of these sorts: at an OH bonded to one Hf, with that group's own hydrogen; at an OH bonded to two Hf, with that group's own hydrogen; at an OH bonded to two Hf, with the proton of a neighbour, an OH bonded to one Hf; at an OH bonded to one Hf, with the proton of a neighbour, an OH bonded to two Hf; at an O atom bonded to three Hf, with the proton of a neighbour, an OH bonded to two Hf; at an O atom bonded to three Hf, with the proton of a neighbour, an OH bonded to one Hf; at an OH bonded to one Hf, with that group's own hydrogen, from a start that also touches an O atom bonded to three Hf; at an OH bonded to two Hf, with that group's own hydrogen, from a start that also touches an OH bonded to one Hf; and 2 more. A second learned potential made 188 further searches for saddles and relaxed 200 poses of the adsorbed gas. The path that is given began as the second potential's proposal. 5 of the lowest paths were then tried in DFT. The record gives one that runs downhill from the gas if there is one, and otherwise the lowest, preferring those without side reactions. Each saddle has a negative curvature in DFT, and was followed down on both sides. A lower path, or another reaction altogether, may exist. Any barrier between the gas and the path's start wasn't searched for in DFT.", "zero_point_terms": "They are harmonic, from the vibrations of 14 atoms at and around the reacting bonds, with all the others held. Each is for r²SCAN+rVV10's own states, and needn't suit a method whose value is between others. None is given for a value whose free molecule isn't wholly among those atoms.", "warnings": "The optimiser's points go through the program's interface for dynamics, which can warn of a trajectory's energy whenever the search jumps to an unrelated structure. A real change of electronic state at a given structure shows against its single point, and is then listed as a doubt."}, "known_errors": ["This sort of step missed our check against measurements. Against 4 measured apparent activation energies, of silanes with silica's OH and of water with Al–CH₃, with zero-point terms added, r²SCAN+rVV10 was off by 0.27 eV on average (31% of their mean size), and too low in 2. On the same structures the error was 0.26 eV (30%) in HSE06-D3(BJ), 0.28 eV (33%) in rev-vdW-DF2, 0.48 eV (56%) in RPBE. Of 5 differences over 0.3 eV between those cases, r²SCAN+rVV10 had the right sign in 3, and was off by 0.45 eV (55%) on average. One reference was measured in supercritical CO₂, and one is our slope through two measured rates. No barrier of a metal precursor, or on a nitride, was checked. As a rough test of energies, one molecule's ligand exchanges in r²SCAN+rVV10 released this share of a whole cycle's measured heat, which includes the film's condensation: 72% for Al₂O₃.", "In 97 random steps of this kind, searched with one potential, a second search with twice the tries found a path more than 0.1 eV lower, or one with no barrier, in 16, where barriers averaged 0.9 eV. Three slower ones hadn't ended, and neither search can find a mechanism that wasn't among its routes.", "On our structures, mostly of non-metals, VASP's single points repeated 133 of r²SCAN+rVV10's barriers to 0.008 eV on average (1% of their mean size), and 159 reaction energies to 0.012 eV (1%). A finer k-mesh moved such values by under 0.01 eV on average (under 1%), and by 0.17 eV at most.", "Energies are electronic ones, extrapolated to no smearing, with no zero-point, thermal or entropy terms and no spin–orbit coupling. They hold for this slab and coverage, and the slab's size wasn't varied for this case."], "doubts": ["Some of these results are doubtful; see the notes after them."], "reacting_bonds": {"site_and_mechanism": "at an OH bonded to two Hf, with that group's own hydrogen, from a start that also touches an OH bonded to one Hf", "bonds_to_form": ["H119–O144", "Ni127–O116"], "bonds_to_break": ["O116–H119"], "pairs_that_the_search_drew_together": ["Ni127–O122"], "bonds_free_to_break_or_stay": ["Ni127–O144", "Ni127–O148"]}, "outcome": "One saddle was found on the path. The path's largest rise is from intermediate 1 to the products apart.", "values": [{"quantity": "barrier", "definition": "The energy of the saddle less that of intermediate 1.", "eV": {"r²SCAN+rVV10": 0.73, "HSE06-D3(BJ)": 0.72, "rev-vdW-DF2": 0.69, "RPBE": 0.7, "ωB97M-V": 0.67}, "agreement": "The slab's 4 methods with dispersion span 0.06 eV, or 8% of r²SCAN+rVV10's value.", "zero_point_term_to_add_eV": {"r²SCAN+rVV10": -0.03}}, {"quantity": "saddle's energy from the gas", "definition": "The energy of the saddle less that of the reactants apart. It's negative where the saddle lies below the gas's level.", "eV": {"r²SCAN+rVV10": -1.57, "HSE06-D3(BJ)": -1.91, "rev-vdW-DF2": -0.4, "RPBE": 1.29, "ωB97M-V": -1.98}, "agreement": "The slab's 4 methods with dispersion agree on the sign, and span 1.58 eV, or 101% of r²SCAN+rVV10's value. RPBE, without dispersion, has the opposite sign to r²SCAN+rVV10."}, {"quantity": "reverse barrier", "definition": "The energy of the saddle less that of the path's end.", "eV": {"r²SCAN+rVV10": 0.18, "HSE06-D3(BJ)": 0.23, "rev-vdW-DF2": 0.15, "RPBE": -0.1, "ωB97M-V": 0.16}, "agreement": "The slab's 4 methods with dispersion span 0.08 eV, or 44% of r²SCAN+rVV10's value. RPBE, without dispersion, has the opposite sign to r²SCAN+rVV10.", "zero_point_term_to_add_eV": {"r²SCAN+rVV10": -0.01}}, {"quantity": "largest rise", "definition": "Each method's own largest rise from one state to a later one, between the reactants and the products, among the states that it calculated. In r²SCAN+rVV10 it's from intermediate 1 to the products apart.", "eV": {"r²SCAN+rVV10": 1.75, "HSE06-D3(BJ)": 1.68, "rev-vdW-DF2": 1.34, "RPBE": 1.39, "ωB97M-V": 1.78}, "agreement": "The slab's 4 methods with dispersion span 0.44 eV, or 25% of r²SCAN+rVV10's value."}, {"quantity": "adsorption energy", "definition": "The energy of intermediate 1 less that of the reactants apart. It's negative where the gas binds, before it reacts. Only places near the reacting sites were searched.", "eV": {"r²SCAN+rVV10": -2.3, "HSE06-D3(BJ)": -2.64, "rev-vdW-DF2": -1.09, "RPBE": 0.6, "ωB97M-V": -2.65}, "agreement": "The slab's 4 methods with dispersion agree on the sign, and span 1.56 eV, or 68% of r²SCAN+rVV10's value. RPBE, without dispersion, has the opposite sign to r²SCAN+rVV10."}, {"quantity": "reaction energy", "definition": "The energy of the products apart less that of the reactants apart. It's negative where the step releases energy. The surface after was relaxed from this path's end, and may not be in its lowest form.", "eV": {"r²SCAN+rVV10": -0.55, "HSE06-D3(BJ)": -0.95, "rev-vdW-DF2": 0.25, "RPBE": 0.7, "ωB97M-V": -0.86}, "agreement": "The slab's 4 methods with dispersion disagree on the sign, and span 1.20 eV, or 218% of r²SCAN+rVV10's value. RPBE, without dispersion, has the opposite sign to r²SCAN+rVV10."}, {"quantity": "reaction energy before anything leaves", "definition": "The energy of the path's end less that of the reactants apart.", "eV": {"r²SCAN+rVV10": -1.75, "HSE06-D3(BJ)": -2.14, "rev-vdW-DF2": -0.55, "RPBE": 1.39, "ωB97M-V": -2.14}, "agreement": "The slab's 4 methods with dispersion agree on the sign, and span 1.59 eV, or 91% of r²SCAN+rVV10's value. RPBE, without dispersion, has the opposite sign to r²SCAN+rVV10."}, {"quantity": "desorption energy of what leaves", "definition": "The energy of the products apart less that of the path's end. It includes the surface's relaxation afterwards, and no barrier to it was searched for.", "eV": {"r²SCAN+rVV10": 1.2, "HSE06-D3(BJ)": 1.19, "rev-vdW-DF2": 0.8, "RPBE": -0.69, "ωB97M-V": 1.28}, "agreement": "The slab's 4 methods with dispersion agree on the sign, and span 0.48 eV, or 40% of r²SCAN+rVV10's value. RPBE, without dispersion, has the opposite sign to r²SCAN+rVV10."}], "rate_constants": {"about": "log₁₀ of rates in s⁻¹ over one saddle at one site, by harmonic transition-state theory. Each takes its method's energies, and r²SCAN+rVV10's quantum vibrations of the atoms that the zero-point terms cover, with those under 50 cm⁻¹ raised to that. The spread is that of the methods with dispersion. It isn't the whole error, since tunnelling, other paths, anharmonic motion and the other atoms' entropy are left out. None is given where a barrier is too low for the theory, or from a molecule that the method binds by under 3kT. They haven't been checked against measurements, and aren't rates of growth or etching.", "tables": [{"of": "From intermediate 1 over the saddle. The molecule can desorb instead, so this doesn't rank gases by how readily they react. The products lie above this saddle, so the whole step can be far slower.", "rates": [{"celsius": 100, "log10_per_second": {"r²SCAN+rVV10": 3.5, "HSE06-D3(BJ)": 3.6, "rev-vdW-DF2": 4.0, "RPBE": null, "ωB97M-V": 4.3}, "spread_in_decades": 0.8}, {"celsius": 200, "log10_per_second": {"r²SCAN+rVV10": 5.5, "HSE06-D3(BJ)": 5.6, "rev-vdW-DF2": 5.9, "RPBE": null, "ωB97M-V": 6.2}, "spread_in_decades": 0.7}, {"celsius": 300, "log10_per_second": {"r²SCAN+rVV10": 6.9, "HSE06-D3(BJ)": 6.9, "rev-vdW-DF2": 7.2, "RPBE": null, "ωB97M-V": 7.4}, "spread_in_decades": 0.5}, {"celsius": 400, "log10_per_second": {"r²SCAN+rVV10": 7.8, "HSE06-D3(BJ)": 7.9, "rev-vdW-DF2": 8.1, "RPBE": null, "ωB97M-V": 8.3}, "spread_in_decades": 0.5}]}, {"of": "Backwards from the path's end over the saddle. The molecule can desorb instead, so this doesn't rank gases by how readily they react.", "rates": [{"celsius": 100, "log10_per_second": {"r²SCAN+rVV10": 10.2, "HSE06-D3(BJ)": 9.6, "rev-vdW-DF2": 10.7, "RPBE": null, "ωB97M-V": 10.5}, "spread_in_decades": 1.1}, {"celsius": 200, "log10_per_second": {"r²SCAN+rVV10": 10.8, "HSE06-D3(BJ)": 10.3, "rev-vdW-DF2": 11.1, "RPBE": null, "ωB97M-V": 11.0}, "spread_in_decades": 0.8}, {"celsius": 300, "log10_per_second": {"r²SCAN+rVV10": 11.1, "HSE06-D3(BJ)": 10.7, "rev-vdW-DF2": 11.4, "RPBE": null, "ωB97M-V": 11.3}, "spread_in_decades": 0.7}, {"celsius": 400, "log10_per_second": {"r²SCAN+rVV10": 11.4, "HSE06-D3(BJ)": 11.1, "rev-vdW-DF2": 11.6, "RPBE": null, "ωB97M-V": 11.5}, "spread_in_decades": 0.5}]}]}, "notes": ["Where two minima follow each other on the path, the saddle between them wasn't located. They can differ in conformation or in bonding.", "A separate search over sites and conformers found no product of this equation alone that lies more than 0.05 eV below this path's."], "states": {"about": "All of these are r²SCAN+rVV10's, unless a key names another method. An atom's number is its place in the cell, and a bonded neighbour is any atom within about 1.3 times the sum of the covalent radii, which at a saddle can be a mere contact. Energies count from the surface before the step, with any arriving gas far away. An imaginary wavenumber is from DFT's curvature along a direction that the optimiser's model gave, so its size is a lower limit. Stiff vibrations are the harmonic ones above 1300 cm⁻¹, of the atoms around the reacting bonds alone. Atoms' moments are Hirshfeld's. A slab's gap and edges are those of the whole thin slab at its k-points, surface states and underside included, so they aren't the material's own. Where a molecule has no bound empty level, its LUMO is a state of its box. The dipole is the whole cell's, and is positive where its positive end is on top.", "in_order": [{"state": "the surface before the step", "is": "a minimum", "lengths_Å": {"O116–H119": 0.99}, "stiff_vibrations_per_cm": [3174, 3841], "bonded_neighbours_Å": {"O116": "H119 0.99, Hf107 2.12, Hf91 2.17", "H119": "O116 0.99", "O122": "H125 0.96, Hf98 2.03"}, "bader_charges_e": {"O116": -1.32, "H119": 0.63, "O122": -1.25}, "gap_eV": {"r²SCAN+rVV10": 4.86, "HSE06-D3(BJ)": 5.98}, "band_edges_from_the_vacuum_eV": {"r²SCAN+rVV10": {"highest_filled": -7.01, "lowest_empty": -2.15}, "HSE06-D3(BJ)": {"highest_filled": -7.74, "lowest_empty": -1.76}}, "dipole_e_Å": 0.01}, {"state": "the arriving gas", "is": "a molecule of NiC₁₀H₁₄O₄", "lengths_Å": {"Ni127–O144": 1.83, "Ni127–O148": 1.83}, "stiff_vibrations_per_cm": [1433, 1539], "bonded_neighbours_Å": {"Ni127": "O134 1.83, O144 1.83, O148 1.83, O130 1.83", "O144": "C143 1.27, Ni127 1.83", "O148": "C146 1.27, Ni127 1.83"}, "bader_charges_e": {"Ni127": 1.12, "O144": -1.15, "O148": -1.15}, "homo_lumo_gap_eV": {"r²SCAN+rVV10": 2.27, "HSE06-D3(BJ)": 4.26}}, {"state": "the path's start", "is": "a minimum", "energy_eV": -2.29, "lengths_Å": {"H119–O144": 1.99, "Ni127–O116": 2.09, "O116–H119": 0.97, "Ni127–O122": 2.08, "Ni127–O144": 2.02, "Ni127–O148": 1.99}, "other_bonds_since_the_reactants": "Hf107–O134 formed"}, {"state": "intermediate 1", "is": "a minimum", "energy_eV": -2.3, "lengths_Å": {"H119–O144": 1.96, "Ni127–O116": 2.09, "O116–H119": 0.97, "Ni127–O122": 2.08, "Ni127–O144": 2.01, "Ni127–O148": 1.99}, "stiff_vibrations_per_cm": [1438, 1560, 3600, 3759], "bonded_neighbours_Å": {"O116": "H119 0.97, Ni127 2.09, Hf91 2.12, Hf107 2.23", "H119": "O116 0.97", "O122": "H125 0.97, Hf98 2.05, Ni127 2.08", "Ni127": "O130 1.96, O148 1.99, O144 2.01, O122 2.08, O116 2.09, O134 2.10", "O144": "C143 1.27, Ni127 2.01", "O148": "C146 1.27, Ni127 1.99"}, "bader_charges_e": {"O116": -1.29, "H119": 0.62, "O122": -1.24, "Ni127": 1.36, "O144": -1.23, "O148": -1.23}, "moments_muB": {"cell": 2.0, "Ni127": 1.66}, "gap_eV": {"r²SCAN+rVV10": 2.97, "HSE06-D3(BJ)": 4.13}, "dipole_e_Å": 0.28, "other_bonds_since_the_reactants": "Hf107–O134 formed"}, {"state": "the saddle", "is": "a saddle", "energy_eV": -1.57, "lengths_Å": {"H119–O144": 0.98, "Ni127–O116": 1.98, "O116–H119": 2.11, "Ni127–O122": 2.03, "Ni127–O144": 2.14, "Ni127–O148": 2.02}, "angles_deg": {"O116–H119–O144": 108, "Ni127–O144–H119": 96, "H119–O116–Ni127": 74, "O144–Ni127–O116": 78, "O148–Ni127–O116": 103}, "imaginary_wavenumber_per_cm": 81, "stiff_vibrations_per_cm": [1404, 1624, 3514, 3778], "bonded_neighbours_Å": {"O116": "Ni127 1.98, Hf91 2.00, Hf107 2.08", "H119": "O144 0.98", "O122": "H125 0.96, Ni127 2.03, Hf98 2.08", "Ni127": "O130 1.97, O116 1.98, O148 2.02, O122 2.03, O134 2.07, O144 2.14", "O144": "H119 0.98, C143 1.36, Ni127 2.14", "O148": "C146 1.24, Ni127 2.02"}, "bader_charges_e": {"O116": -1.3, "H119": 0.64, "O122": -1.24, "Ni127": 1.38, "O144": -1.2, "O148": -1.2}, "moments_muB": {"cell": 2.0, "Ni127": 1.68}, "gap_eV": {"r²SCAN+rVV10": 2.36, "HSE06-D3(BJ)": 3.78}, "dipole_e_Å": 0.88, "other_bonds_since_the_reactants": "Hf107–O134 formed"}, {"state": "intermediate 2", "is": "a minimum", "energy_eV": -1.57, "lengths_Å": {"H119–O144": 0.97, "Ni127–O116": 1.97, "O116–H119": 2.49, "Ni127–O122": 2.03, "Ni127–O144": 2.15, "Ni127–O148": 2.02}, "other_bonds_since_the_reactants": "Hf107–O134 formed"}, {"state": "the path's end", "is": "a minimum", "energy_eV": -1.75, "lengths_Å": {"H119–O144": 1.01, "Ni127–O116": 1.93, "O116–H119": 4.29, "Ni127–O122": 2.01, "Ni127–O144": 4.04, "Ni127–O148": 1.98}, "stiff_vibrations_per_cm": [1365, 1534, 1624, 2790, 3814], "bonded_neighbours_Å": {"O116": "Ni127 1.93, Hf91 1.99, Hf107 2.06", "H119": "O144 1.01", "O122": "H125 0.96, Ni127 2.01, Hf98 2.10", "Ni127": "O116 1.93, O130 1.95, O148 1.98, O122 2.01, O134 2.06", "O144": "H119 1.01, C143 1.32", "O148": "C146 1.24, Ni127 1.98"}, "bader_charges_e": {"O116": -1.28, "H119": 0.64, "O122": -1.23, "Ni127": 1.38, "O144": -1.21, "O148": -1.21}, "moments_muB": {"cell": 2.0, "Ni127": 1.69}, "gap_eV": {"r²SCAN+rVV10": 2.65, "HSE06-D3(BJ)": 4.46}, "dipole_e_Å": 0.67, "other_bonds_since_the_reactants": "Hf107–O134 formed"}, {"state": "the surface after the step", "is": "a minimum", "lengths_Å": {"Ni127–O116": 1.86, "Ni127–O122": 1.95}, "stiff_vibrations_per_cm": [3796], "bonded_neighbours_Å": {"O116": "Ni127 1.86, Hf91 2.01, Hf107 2.10", "O122": "H125 0.96, Ni127 1.95, Hf98 2.13", "Ni127": "O116 1.86, O130 1.90, O122 1.95, O134 1.96"}, "bader_charges_e": {"O116": -1.28, "O122": -1.24, "Ni127": 1.31}, "moments_muB": {"cell": 2.0, "Ni127": 1.69}, "gap_eV": {"r²SCAN+rVV10": 2.2, "HSE06-D3(BJ)": 4.38}, "band_edges_from_the_vacuum_eV": {"r²SCAN+rVV10": {"highest_filled": -5.3, "lowest_empty": -3.11}, "HSE06-D3(BJ)": {"highest_filled": -6.32, "lowest_empty": -1.94}}, "dipole_e_Å": 0.71, "other_bonds_since_the_reactants": "Hf107–O134 formed"}, {"state": "the leaving gas", "is": "a molecule of C₅H₈O₂", "lengths_Å": {"H119–O144": 1.03}, "stiff_vibrations_per_cm": [1335, 1554, 1633, 2610], "bonded_neighbours_Å": {"H119": "O144 1.03", "O144": "H119 1.03, C143 1.31", "O148": "C146 1.25"}, "bader_charges_e": {"H119": 0.64, "O144": -1.2, "O148": -1.19}, "homo_lumo_gap_eV": {"r²SCAN+rVV10": 4.08, "HSE06-D3(BJ)": 4.96}}]}, "structures": {"about": "Positions in Å of the reacting groups and the atoms that hold them, with the vacuum along +z. The slab is periodic in its plane, so two bonded atoms may be printed a cell apart. The minima and saddles are r²SCAN+rVV10's.", "the path's start": "Hf91 2.16 9.01 14.43; Hf98 2.64 12.97 14.81; Hf107 -0.63 10.87 15.19; O116 1.17 9.89 16.09; H119 0.84 9.17 16.66; O122 2.38 12.65 16.81; H125 3.22 12.62 17.27; Ni127 1.58 11.00 17.81; C128 0.64 13.15 21.33; C129 0.47 12.41 20.02; O130 1.53 12.03 19.47; C131 -0.85 12.20 19.55; C132 -1.27 11.65 18.35; C133 -2.74 11.51 18.12; O134 -0.47 11.25 17.41; H135 -0.29 13.29 21.86; H136 1.08 14.13 21.11; H137 1.35 12.61 21.95; H138 -1.64 12.50 20.22; H139 -2.96 10.64 17.50; H140 -3.13 12.39 17.60; H141 -3.28 11.41 19.06; C142 1.21 7.06 19.49; C143 1.84 8.34 18.99; O144 1.03 9.25 18.63; C145 3.24 8.41 18.93; C146 3.99 9.51 18.46; C147 5.49 9.43 18.55; O148 3.52 10.58 18.00; H149 1.90 6.45 20.05; H150 0.34 7.30 20.10; H151 0.87 6.48 18.62; H152 3.80 7.56 19.29; H153 5.81 9.82 19.52; H154 5.87 8.41 18.47; H155 5.96 10.04 17.78", "the saddle": "Hf91 2.10 9.05 14.52; Hf98 2.64 12.97 14.79; Hf107 -0.56 10.83 15.20; O116 1.17 10.00 16.01; H119 0.69 8.71 17.61; O122 2.34 12.68 16.82; H125 3.19 12.71 17.28; Ni127 1.58 11.00 17.67; C128 0.82 12.81 21.44; C129 0.56 12.19 20.09; O130 1.58 11.80 19.47; C131 -0.78 12.10 19.65; C132 -1.25 11.62 18.43; C133 -2.72 11.58 18.20; O134 -0.48 11.20 17.48; H135 -0.09 13.00 22.01; H136 1.35 13.76 21.29; H137 1.49 12.16 22.01; H138 -1.54 12.43 20.35; H139 -3.01 10.69 17.64; H140 -3.03 12.45 17.61; H141 -3.27 11.61 19.14; C142 1.43 6.81 19.24; C143 2.04 8.11 18.89; O144 1.16 9.03 18.41; C145 3.34 8.42 19.06; C146 4.05 9.59 18.58; C147 5.53 9.61 18.75; O148 3.52 10.55 17.99; H149 2.14 6.17 19.77; H150 0.54 6.96 19.86; H151 1.13 6.28 18.32; H152 3.95 7.67 19.55; H153 5.83 9.22 19.73; H154 6.01 8.97 18.00; H155 5.91 10.62 18.61", "the path's end": "Hf91 2.09 9.05 14.54; Hf98 2.64 12.96 14.78; Hf107 -0.56 10.81 15.21; O116 1.15 9.99 16.02; H119 2.17 6.18 17.68; O122 2.37 12.57 16.83; H125 3.15 12.74 17.35; Ni127 1.52 10.95 17.66; C128 0.86 12.94 21.34; C129 0.55 12.27 20.03; O130 1.55 11.78 19.43; C131 -0.79 12.23 19.59; C132 -1.28 11.67 18.41; C133 -2.76 11.63 18.20; O134 -0.52 11.19 17.48; H135 -0.03 13.32 21.84; H136 1.56 13.76 21.17; H137 1.36 12.23 22.00; H138 -1.53 12.62 20.27; H139 -3.05 10.73 17.66; H140 -3.08 12.48 17.61; H141 -3.29 11.66 19.15; C142 4.38 5.59 18.63; C143 3.82 6.95 18.35; O144 2.56 7.06 18.01; C145 4.63 8.06 18.41; C146 4.19 9.41 18.19; C147 5.27 10.44 17.99; O148 3.00 9.74 18.21; H149 5.32 5.66 19.18; H150 3.66 5.00 19.21; H151 4.58 5.07 17.69; H152 5.68 7.91 18.62; H153 5.58 10.83 18.97; H154 6.17 10.02 17.53; H155 4.89 11.30 17.43"}, "notes_on_the_results": {"doubts": ["The total spin changes between the reactants apart and the path's start. The crossing between the spin states wasn't calculated, and may lie higher or slow the step.", "In the saddle the molecule comes within 2.9 Å of its periodic image, so the values are those of a crowded layer."]}, "run_times": ["search for the step's paths with the learned potential PET-MAD and D3(BJ) (155 atoms): 7,512 s on 16 vCPUs (Intel Xeon).", "first guesses at the step's saddles with the learned potential PET-MAD and D3(BJ) (155 atoms): 647 s on 16 vCPUs (AMD EPYC).", "searches for saddles and their ends with a learned potential, and not DFT, 3 runs (155 atoms): 36 to 619 s each on one shared H100.", "turning groups about their bonds, with no energies: 3 s on 4 vCPUs (AMD EPYC).", "relaxations with a learned potential, and not DFT, 2 runs (140 to 155 atoms): 38 to 49 s each on one shared H100.", "checks of the proposed structures with the learned potential PET-MAD and D3(BJ), 2 runs (155 atoms): 105 to 2,774 s each on 8 vCPUs (AMD EPYC).", "r²SCAN+rVV10 relaxation in our DFT code, with the learned potential PET-MAD choosing the steps, 17 runs (126 to 155 atoms): 46 to 1,215 s each on 16 vCPUs (AMD EPYC, Intel Xeon).", "r²SCAN+rVV10 single point in our DFT code, with a search for lower electronic states, 23 runs (126 to 155 atoms): 105 to 1,232 s each on 16 vCPUs (AMD EPYC, AMD EPYC 9755, Intel Xeon, Intel Xeon 6975P-C, Intel Xeon Platinum 8488C).", "r²SCAN+rVV10 relaxation of a molecule in our DFT code, with the learned potential PET-MAD choosing the steps (29 atoms): 91 s on 16 vCPUs (Intel Xeon).", "r²SCAN+rVV10 single point of a molecule in our DFT code, with a search for lower electronic states (29 atoms): 116 s on 16 vCPUs (AMD EPYC).", "r²SCAN+rVV10 search for saddles and their ends in our DFT code, with the learned potential PET-MAD choosing the steps, 4 runs (155 atoms): 3,810 to 26,880 s each on 16 vCPUs (AMD EPYC, Intel Xeon).", "search for the lowest product with the learned potential PET-MAD and D3(BJ) (155 atoms): 890 s on 16 vCPUs (AMD EPYC).", "r²SCAN+rVV10 relaxation of a molecule in our DFT code, with the learned potential PET-MAD choosing the steps, 2 runs (15 atoms): 36 to 68 s each on 8 vCPUs (Intel Xeon).", "r²SCAN+rVV10 single point of a molecule in our DFT code, with a search for lower electronic states, 2 runs (15 atoms): 46 to 90 s each on 8 vCPUs (Intel Xeon).", "rev-vdW-DF2 single point of a molecule in our DFT code, with a search for lower electronic states (29 atoms): 56 s on 16 vCPUs (Intel Xeon).", "RPBE single point of a molecule in our DFT code, with a search for lower electronic states (29 atoms): 34 s on 16 vCPUs (Intel Xeon).", "HSE06-D3(BJ) single point of a molecule in our DFT code, with a search for lower electronic states (29 atoms): 30 s on one H100.", "ωB97M-V single point of a molecule in our DFT code, with a search for lower electronic states (29 atoms): 53 s on one H100.", "rev-vdW-DF2 single point of a molecule in our DFT code, with a search for lower electronic states (15 atoms): 34 s on 8 vCPUs (AMD EPYC 9755).", "RPBE single point of a molecule in our DFT code, with a search for lower electronic states (15 atoms): 16 s on 8 vCPUs (AMD EPYC 9755).", "HSE06-D3(BJ) single point of a molecule in our DFT code, with a search for lower electronic states (15 atoms): 43 s on 8 vCPUs (AMD EPYC 9755).", "ωB97M-V single point of a molecule in our DFT code, with a search for lower electronic states (15 atoms): 126 s on 8 vCPUs (AMD EPYC 9755).", "rev-vdW-DF2 single point in our DFT code, with a search for lower electronic states (126 atoms): 72 s on 16 vCPUs (AMD EPYC).", "RPBE single point in our DFT code, with a search for lower electronic states (126 atoms): 60 s on 16 vCPUs (AMD EPYC).", "HSE06-D3(BJ) single point in our DFT code, with a search for lower electronic states (126 atoms): 18 s on one H200.", "ωB97M-V single point in our DFT code, with a search for lower electronic states (126 atoms): 56 s on one H200.", "rev-vdW-DF2 single points on 4 structures in our DFT code, with a search for lower electronic states (155 atoms): 573 s on 16 vCPUs (AMD EPYC).", "RPBE single points on 4 structures in our DFT code, with a search for lower electronic states (155 atoms): 408 s on 16 vCPUs (AMD EPYC).", "HSE06-D3(BJ) single points on 4 structures in our DFT code, with a search for lower electronic states (155 atoms): 128 s on one H100.", "ωB97M-V single points on 4 structures in our DFT code, with a search for lower electronic states (155 atoms): 330 s on one H100.", "r²SCAN+rVV10 force constants by finite differences in our DFT code, 6 runs (29 to 155 atoms): 753 to 4,264 s each on 16 vCPUs (AMD EPYC, Intel Xeon, Intel Xeon 6975P-C).", "r²SCAN+rVV10 force constants by finite differences in our DFT code (15 atoms): 210 s on 8 vCPUs (AMD EPYC 9755)."]}